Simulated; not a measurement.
{"material": "amorphous Ho₂O₃ on monolayer MoS₂", "family": "amorphous insulators on monolayer channels", "design": {"channel": "MoS2", "host": "Ho", "guest": null, "share": 0.3, "nitrogen": 0}, "what": "one periodic stack of amorphous Ho₂O₃ and monolayer MoS₂, with two interfaces", "formula": "Ho42Mo12H8O67S24", "method": "A stack is periodic, with one perfect trigonal prismatic sheet of 12 formula units between the two faces of a film of the insulator. The film was melted and quenched alone by the learned potential PET-MAD, with every mass set to 25 u, and four hydrogens on each face, which extra anions balance (two H₂O in an oxide). Restraints kept it within 21 Å, the anions apart, and each hydrogen on an anion near its face. That potential, with D3's dispersion, laid the sheet on the film and set the stack's height. Then r²SCAN+rVV10 relaxed its atoms for up to about eight steps at Γ, and r²SCAN at one other k-point lined up the sheet and the film's middle by the potentials at their atoms. The insulator's edges are medians over 6 cells of the glass alone, which PET-MAD quenched and r²SCAN relaxed. They are from PBE0 with 1/ε∞ of exact exchange, in one snapshot of PET-MAD's zero-point and 300 K vibrations. The sheet is cut from the 2H crystal, as r²SCAN+rVV10 relaxes that. Its edges are the free sheet's in HSE06, each moved as spin–orbit coupling moves r²SCAN's. The code is our DFT code, but for the crystal, the spin–orbit shifts and the glass's ε∞, which are VASP's.", "check_against_measurements": {"summary": "This method failed its check, against 20 barriers for holes by photoemission on MoS₂ and WS₂ of one or more layers. A change of insulator was 1.31 eV off (root mean square), where 0.5 was allowed and predicting no change gives 1.28. The values were 1.0 eV off, and the worst, one each of TiO₂ and ZnO, 2.5 eV. Three changes of channel on silica were 0.95 eV off, against 0.57. Six conduction edges by internal photoemission were from 0.4 eV too low to 1.4 eV too high. These figures are from before hydrogen was tethered to the anions in the melt. The channel's gap, which the barrier for electrons subtracts, is unchecked, as are the density, the permittivity and the bonds.", "properties": {}}, "known_limit": "Where our DFT code holds a lanthanide's 4f shell in the core, it uses pslibrary's PAW files with an added f projector. That projector was set by agreement with VASP, so a repeat in VASP isn't wholly independent.", "caveats": ["The barriers rest on the dipoles of the film's faces, which the potential and the assumed amount of hydrogen set, and the standard errors leave that out. The potential feels no long-range field, and nothing keeps a film unpolarised. So a stack's barriers are for the film's middle, between faces whose own can differ by 2 eV. An insulator that is grown on a sheet may meet it quite differently, and its screening of the sheet's gap isn't included.", "A stack has a gap if r²SCAN gives it over 0.3 eV at its one k-point. The others are averaged in, and the mean is unsound if they are the majority.", "The learned potential treated Ho as Y. DFT has Ho with its 4f shell in the core, so the edges leave out any 4f levels.", "By our own rule, a cell is partly crystallised if its cations' strongest Bragg peak is over half a perfect crystal's. Glassy ones have 0.15 to 0.4 of it, and some lie between.", "The hybrid's gaps of these glasses can miss those of real films by about 2 eV either way. Silica's is 9.9 eV against a measured 8.9 (Afanas'ev and Stesmans, 2000).", "The quick quench leaves defects in some films, such as molecules of water, or silicon with under four anions."], "this_stack": {"electron_barrier_ev": 3.822, "hole_barrier_ev": -0.667, "r2scan_gap_at_one_k_point_ev": 0.326}, "mean_of_all_stacks": {"electron_barrier_ev": 3.129, "hole_barrier_ev": 0.026, "percent_with_a_gap": 100.0}, "partly_crystallised": false, "strongest_bragg_peak_of_the_cations": 0.458, "closest_pair_across_without_hydrogen": {"atoms": "S–O", "angstrom": 2.83}, "hydrogens_on_no_anion": 0, "oxygens_with_two_or_more_hydrogens": 0, "quench_ps": 14.1, "structure_from_learned_potential": {"lattice_angstrom": [[11.0, 0.0, 0.0], [-5.5, 9.526, 0.0], [0.0, 0.0, 24.066]], "sites_fractional": [["Mo", 0.1665, 0.6838, 0.0732], ["S", 0.8306, 0.3497, 0.0091], ["S", 0.8323, 0.349, 0.1382], ["Mo", 0.3336, 0.0179, 0.076], ["S", 0.9975, 0.6841, 0.01], ["S", 0.9999, 0.6818, 0.1389], ["Mo", 0.1652, 0.1838, 0.0764], ["S", 0.8337, 0.8493, 0.01], ["S", 0.8294, 0.8491, 0.1393], ["Mo", 0.3335, 0.5169, 0.0744], ["S", 0.9996, 0.1812, 0.0099], ["S", 0.9947, 0.1808, 0.1383], ["Mo", 0.4999, 0.8498, 0.0733], ["S", 0.1665, 0.5161, 0.0089], ["S", 0.1651, 0.5169, 0.1367], ["Mo", 0.4973, 0.3487, 0.0758], ["S", 0.1658, 0.0182, 0.0139], ["S", 0.1654, 0.0167, 0.1412], ["Mo", 0.6644, 0.683, 0.0739], ["S", 0.3318, 0.3485, 0.0112], ["S", 0.331, 0.3511, 0.1405], ["Mo", 0.8304, 0.015, 0.0738], ["S", 0.4989, 0.6819, 0.009], ["S", 0.4993, 0.6844, 0.1386], ["Mo", 0.6643, 0.1824, 0.0741], ["S", 0.3322, 0.8526, 0.0094], ["S", 0.3338, 0.8491, 0.1382], ["Mo", 0.8304, 0.5157, 0.0743], ["S", 0.497, 0.1835, 0.0106], ["S", 0.5005, 0.1834, 0.1405], ["Mo", 0.998, 0.8498, 0.076], ["S", 0.6629, 0.5146, 0.0099], ["S", 0.6637, 0.5179, 0.1386], ["Mo", 0.9978, 0.3484, 0.0732], ["S", 0.6659, 0.0174, 0.0086], ["S", 0.6648, 0.0161, 0.138], ["Ho", 0.5437, 0.5049, 0.7215], ["Ho", 0.723, 0.7359, 0.3997], ["Ho", 0.4008, 0.1333, 0.4701], ["Ho", 0.2787, 0.2828, 0.802], ["O", 0.7076, 0.811, 0.3069], ["Ho", 0.1689, 0.2533, 0.5135], ["O", 0.9519, 0.5652, 0.5647], ["O", 0.7843, 0.5413, 0.8611], ["O", 0.2434, 0.6859, 0.258], ["Ho", 0.5134, 0.9384, 0.5794], ["O", 0.0462, 0.1242, 0.7847], ["O", 0.9571, 0.2834, 0.6892], ["O", 0.0993, 0.7735, 0.4825], ["O", 0.2076, 0.0646, 0.524], ["Ho", 0.47, 0.8208, 0.4423], ["O", 0.4278, 0.5092, 0.2797], ["O", 0.6959, 0.9242, 0.4194], ["O", 0.2406, 0.6658, 0.4083], ["Ho", 0.434, 0.0824, 0.3313], ["O", 0.7992, 0.2814, 0.5215], ["O", 0.9381, 0.8237, 0.8096], ["O", 0.4792, 0.8978, 0.3479], ["O", 0.9978, 0.2016, 0.5768], ["O", 0.4059, 0.7153, 0.5235], ["O", 0.8454, 0.227, 0.3915], ["O", 0.5568, 0.2627, 0.7343], ["O", 0.0028, 0.5928, 0.6923], ["O", 0.7677, 0.6695, 0.4799], ["O", 0.1425, 0.9626, 0.9032], ["O", 0.1122, 0.4231, 0.4922], ["O", 0.991, 0.0991, 0.3096], ["O", 0.4647, 0.7556, 0.6438], ["Ho", 0.3831, 0.0412, 0.7198], ["O", 0.1877, 0.2168, 0.8899], ["O", 0.7125, 0.9468, 0.5476], ["Ho", 0.9653, 0.2727, 0.7893], ["Ho", 0.0228, 0.9527, 0.7322], ["Ho", 0.7103, 0.6874, 0.8225], ["O", 0.6547, 0.1768, 0.3035], ["O", 0.5011, 0.0049, 0.49], ["Ho", 0.7556, 0.3754, 0.3533], ["O", 0.4859, 0.6267, 0.3988], ["O", 0.9926, 0.0796, 0.4631], ["Ho", 0.327, 0.6607, 0.8034], ["Ho", 0.8469, 0.6144, 0.641], ["O", 0.1893, 0.435, 0.8012], ["O", 0.2604, 0.8149, 0.5904], ["Ho", 0.1171, 0.0767, 0.3859], ["O", 0.8109, 0.8881, 0.6978], ["O", 0.8828, 0.1593, 0.868], ["O", 0.0015, 0.54, 0.3299], ["O", 0.8994, 0.5039, 0.4257], ["Ho", 0.7239, 0.0301, 0.338], ["Ho", 0.2883, 0.9337, 0.8519], ["Ho", 0.2085, 0.3104, 0.2739], ["O", 0.2099, 0.4106, 0.3487], ["Ho", 0.4304, 0.5904, 0.587], ["Ho", 0.5113, 0.3165, 0.603], ["Ho", 0.6631, 0.0175, 0.8574], ["O", 0.164, 0.7166, 0.8194], ["O", 0.3863, 0.8404, 0.7414], ["O", 0.6668, 0.5341, 0.3488], ["O", 0.4137, 0.0957, 0.6289], ["O", 0.5475, 0.3245, 0.5168], ["O", 0.5118, 0.4345, 0.8148], ["Ho", 0.083, 0.7378, 0.396], ["O", 0.5346, 0.2532, 0.3912], ["Ho", 0.6115, 0.8816, 0.7145], ["O", 0.4289, 0.8136, 0.8749], ["O", 0.288, 0.2564, 0.4361], ["Ho", 0.9706, 0.0107, 0.8655], ["Ho", 0.6254, 0.318, 0.821], ["Ho", 0.9539, 0.6121, 0.7799], ["O", 0.3259, 0.3485, 0.7131], ["Ho", 0.7392, 0.246, 0.7012], ["Ho", 0.1822, 0.9674, 0.6055], ["O", 0.6994, 0.0727, 0.7702], ["O", 0.1671, 0.8842, 0.6922], ["O", 0.2707, 0.0685, 0.7887], ["O", 0.8363, 0.3771, 0.7847], ["O", 0.7374, 0.8638, 0.8697], ["O", 0.0914, 0.0812, 0.6548], ["O", 0.6007, 0.5443, 0.6309], ["O", 0.3239, 0.3553, 0.5849], ["Ho", 0.1582, 0.3025, 0.6545], ["Ho", 0.7782, 0.4705, 0.5], ["O", 0.7388, 0.377, 0.6308], ["Ho", 0.9339, 0.3643, 0.592], ["O", 0.1922, 0.5187, 0.6134], ["O", 0.3038, 0.2045, 0.3157], ["O", 0.7688, 0.6037, 0.738], ["Ho", 0.0534, 0.4228, 0.4062], ["Ho", 0.9649, 0.8616, 0.4983], ["O", 0.027, 0.3431, 0.2438], ["O", 0.9393, 0.8357, 0.5907], ["Ho", 0.803, 0.1065, 0.4814], ["O", 0.5357, 0.6826, 0.7681], ["Ho", 0.433, 0.4006, 0.3752], ["O", 0.6667, 0.0499, 0.6502], ["O", 0.9619, 0.8506, 0.3951], ["O", 0.2582, 0.9797, 0.3911], ["Ho", 0.1704, 0.6451, 0.5249], ["Ho", 0.8624, 0.9929, 0.6167], ["Ho", 0.2264, 0.7062, 0.6673], ["Ho", 0.6528, 0.6171, 0.27], ["O", 0.7897, 0.5, 0.2521], ["Ho", 0.0153, 0.5347, 0.2463], ["Ho", 0.3621, 0.6526, 0.3325], ["O", 0.5175, 0.1084, 0.8598], ["H", 0.7395, 0.439, 0.2213], ["H", 0.2995, 0.738, 0.2266], ["H", 0.9534, 0.0089, 0.2914], ["H", 0.9489, 0.259, 0.2292], ["H", 0.8349, 0.5631, 0.8955], ["H", 0.176, 0.285, 0.9104], ["H", 0.1929, 0.0618, 0.9136], ["H", 0.4212, 0.7752, 0.9115]]}, "structure_after_r2scan": {"lattice_angstrom": [[11.0, 0.0, 0.0], [-5.5, 9.526, 0.0], [0.0, 0.0, 24.066]], "sites_fractional": [["Mo", 0.1527, 0.7154, 0.066], ["S", 0.8193, 0.3818, 0.001], ["S", 0.8189, 0.3796, 0.1307], ["Mo", 0.3192, 0.0486, 0.0671], ["S", 0.9857, 0.7157, 0.0016], ["S", 0.9868, 0.7141, 0.1318], ["Mo", 0.1517, 0.2154, 0.0681], ["S", 0.8211, 0.881, 0.0014], ["S", 0.8189, 0.8824, 0.1317], ["Mo", 0.3195, 0.5482, 0.0676], ["S", 0.9873, 0.2148, 0.001], ["S", 0.9821, 0.2124, 0.1309], ["Mo", 0.4857, 0.8814, 0.0661], ["S", 0.1537, 0.548, 0.0015], ["S", 0.1508, 0.548, 0.1309], ["Mo", 0.4852, 0.3812, 0.0673], ["S", 0.1516, 0.0501, 0.0041], ["S", 0.1528, 0.0483, 0.133], ["Mo", 0.6531, 0.7154, 0.0666], ["S", 0.3184, 0.3813, 0.0027], ["S", 0.3187, 0.3814, 0.1331], ["Mo", 0.8191, 0.0477, 0.0655], ["S", 0.4854, 0.7132, 0.0021], ["S", 0.487, 0.7165, 0.1318], ["Mo", 0.6517, 0.2141, 0.0656], ["S", 0.3188, 0.8827, 0.0012], ["S", 0.3196, 0.8812, 0.1314], ["Mo", 0.8195, 0.5483, 0.0667], ["S", 0.4841, 0.2153, 0.0014], ["S", 0.487, 0.2146, 0.1317], ["Mo", 0.9862, 0.8815, 0.0676], ["S", 0.6519, 0.5476, 0.0019], ["S", 0.6526, 0.5491, 0.1317], ["Mo", 0.9855, 0.3803, 0.066], ["S", 0.6521, 0.0473, 0.0002], ["S", 0.6526, 0.0482, 0.1305], ["Ho", 0.5442, 0.4856, 0.7224], ["Ho", 0.7281, 0.7288, 0.4062], ["Ho", 0.4029, 0.1241, 0.4747], ["Ho", 0.2811, 0.2649, 0.8011], ["O", 0.7195, 0.8115, 0.3139], ["Ho", 0.1734, 0.2444, 0.5159], ["O", 0.96, 0.5572, 0.5686], ["O", 0.7824, 0.5261, 0.86], ["O", 0.2377, 0.6821, 0.2639], ["Ho", 0.506, 0.9268, 0.5844], ["O", 0.049, 0.1054, 0.7847], ["O", 0.9532, 0.2655, 0.6867], ["O", 0.107, 0.7642, 0.4853], ["O", 0.2053, 0.0514, 0.5246], ["Ho", 0.4708, 0.812, 0.4478], ["O", 0.4347, 0.5084, 0.2828], ["O", 0.697, 0.9133, 0.4279], ["O", 0.2431, 0.6553, 0.4103], ["Ho", 0.4374, 0.077, 0.3379], ["O", 0.8115, 0.2781, 0.5239], ["O", 0.9445, 0.8073, 0.8083], ["O", 0.4848, 0.8909, 0.354], ["O", 0.0006, 0.1891, 0.5771], ["O", 0.4095, 0.7065, 0.5285], ["O", 0.8454, 0.2166, 0.3992], ["O", 0.5605, 0.261, 0.734], ["O", 0.0028, 0.5797, 0.6942], ["O", 0.7779, 0.6624, 0.4832], ["O", 0.1576, 0.9413, 0.8982], ["O", 0.1218, 0.4164, 0.4961], ["O", 0.0063, 0.1055, 0.314], ["O", 0.4619, 0.7456, 0.6481], ["Ho", 0.4024, 0.0361, 0.7126], ["O", 0.186, 0.196, 0.8902], ["O", 0.7124, 0.9533, 0.5603], ["Ho", 0.9637, 0.2501, 0.79], ["Ho", 0.0319, 0.9385, 0.7319], ["Ho", 0.7132, 0.6725, 0.8198], ["O", 0.6609, 0.1709, 0.3104], ["O", 0.4935, 0.9905, 0.495], ["Ho", 0.7582, 0.3569, 0.3654], ["O", 0.492, 0.6195, 0.4013], ["O", 0.996, 0.0696, 0.4659], ["Ho", 0.3283, 0.6374, 0.8041], ["Ho", 0.8472, 0.6008, 0.6435], ["O", 0.1885, 0.4113, 0.8049], ["O", 0.2625, 0.8021, 0.5942], ["Ho", 0.1226, 0.0695, 0.3897], ["O", 0.8158, 0.8864, 0.6979], ["O", 0.8906, 0.1412, 0.87], ["O", 0.9907, 0.512, 0.3331], ["O", 0.9124, 0.4984, 0.4319], ["Ho", 0.7212, 0.0177, 0.347], ["Ho", 0.2988, 0.9145, 0.8398], ["Ho", 0.2216, 0.3125, 0.2804], ["O", 0.2179, 0.4061, 0.3541], ["Ho", 0.4269, 0.5799, 0.5927], ["Ho", 0.5146, 0.312, 0.6026], ["Ho", 0.6712, 0.0022, 0.8555], ["O", 0.163, 0.6893, 0.818], ["O", 0.3885, 0.8319, 0.7496], ["O", 0.6737, 0.5259, 0.3541], ["O", 0.4041, 0.0944, 0.625], ["O", 0.5565, 0.317, 0.5178], ["O", 0.5129, 0.4207, 0.8151], ["Ho", 0.0864, 0.7275, 0.4003], ["O", 0.5353, 0.2435, 0.397], ["Ho", 0.6098, 0.8696, 0.7168], ["O", 0.4357, 0.7977, 0.8714], ["O", 0.2905, 0.2466, 0.4392], ["Ho", 0.9787, 0.9898, 0.8633], ["Ho", 0.6261, 0.3041, 0.821], ["Ho", 0.9536, 0.5944, 0.7807], ["O", 0.3234, 0.3416, 0.7149], ["Ho", 0.7431, 0.2419, 0.703], ["Ho", 0.1844, 0.9529, 0.6058], ["O", 0.7213, 0.0638, 0.7718], ["O", 0.1775, 0.8729, 0.692], ["O", 0.279, 0.0575, 0.7837], ["O", 0.8366, 0.3602, 0.7858], ["O", 0.7456, 0.8481, 0.8688], ["O", 0.097, 0.0679, 0.6552], ["O", 0.6009, 0.5342, 0.633], ["O", 0.3248, 0.345, 0.5868], ["Ho", 0.1602, 0.2881, 0.6551], ["Ho", 0.7891, 0.4649, 0.5058], ["O", 0.7421, 0.3679, 0.6309], ["Ho", 0.9441, 0.3573, 0.5954], ["O", 0.1938, 0.5077, 0.6169], ["O", 0.3153, 0.2036, 0.3204], ["O", 0.7716, 0.5927, 0.7375], ["Ho", 0.058, 0.4124, 0.4119], ["Ho", 0.9774, 0.8557, 0.4991], ["O", 0.0435, 0.3448, 0.2415], ["O", 0.9427, 0.8214, 0.5913], ["Ho", 0.8118, 0.0979, 0.4895], ["O", 0.5384, 0.6683, 0.7674], ["Ho", 0.439, 0.3927, 0.3811], ["O", 0.5966, 0.0356, 0.6678], ["O", 0.9675, 0.8427, 0.3994], ["O", 0.2608, 0.9718, 0.395], ["Ho", 0.1744, 0.6355, 0.5291], ["Ho", 0.8791, 0.9748, 0.6169], ["Ho", 0.227, 0.6971, 0.672], ["Ho", 0.6608, 0.6154, 0.2788], ["O", 0.8118, 0.5374, 0.2438], ["Ho", 0.0154, 0.527, 0.2513], ["Ho", 0.3671, 0.6467, 0.3383], ["O", 0.5251, 0.0932, 0.8567], ["H", 0.7533, 0.4627, 0.2183], ["H", 0.2976, 0.7429, 0.2349], ["H", 0.9581, 0.0141, 0.2962], ["H", 0.9646, 0.2579, 0.2547], ["H", 0.8439, 0.5517, 0.8917], ["H", 0.1582, 0.264, 0.8994], ["H", 0.2108, 0.0393, 0.9092], ["H", 0.4316, 0.7656, 0.909]]}, "definitions": "The barrier for holes is the channel's valence edge less the insulator's, and that for electrons is the insulator's conduction edge less the channel's. By our own rule, the glass's valence edge passes over one filled level for every 20 anions, which in oxides usually puts it 0.2 to 0.7 eV under the highest, and with nitrogen can put it further. Its conduction edge passes over up to as many empty levels that are spread over fewer than ten atoms.", "run_times": ["r²SCAN and HSE06 on the channel in our DFT code, 2 runs (3 to 12 atoms): 8 to 30 s each on 16 vCPUs (AMD EPYC, Intel Xeon).", "melt, quench and vibrations of the glass with PET-MAD, 6 runs (95 atoms): 888 to 1,069 s each on 4 vCPUs (Intel Xeon).", "r²SCAN relaxation of the glass in our DFT code, 6 runs (95 atoms): 86 to 418 s each on 16 vCPUs (AMD EPYC).", "levels of the glass in our DFT code, once with HSE06 and twice with dielectric-dependent PBE0, 6 runs (95 atoms): 182 to 625 s each on 16 vCPUs (AMD EPYC, Intel Xeon).", "melt and quench of the film with PET-MAD, 16 runs (117 atoms): 702 to 1,841 s each on 4 vCPUs (AMD EPYC, Intel Xeon).", "relaxation of the sheet on the film with PET-MAD and D3, 16 runs (153 atoms): 161 to 527 s each on 4 vCPUs (AMD EPYC, Intel Xeon).", "r²SCAN+rVV10 relaxation of the stack in our DFT code, 16 runs (153 atoms): 70 to 202 s each on 16 vCPUs (AMD EPYC, Intel Xeon)."]}